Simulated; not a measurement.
{"formula": "MgIn2F4", "space_group": "C2/c", "property": "surface energy and band edges", "of": {"face": "(1 1 0)", "termination": "In, with F at 0.79 Å beneath it as cut"}, "method": {"name": "r²SCAN on a slab, with HSE06 for the band edges that are marked so", "program": "dft", "known_error": "In our tests on ten faces, ionisation energies were on average 0.4 eV off in HSE06 and 0.8 in r²SCAN, and up to 1.1 and 1.7 too low (MgO), and seven faces' affinities 0.3 and 0.4 eV off on average, and up to 0.9 and 1.2; the surface energy is untested."}, "notes": ["The cut parts a slightly buckled plane of atoms, and a face that ends in the whole plane can have very different values.", "The cut breaks 11.3 In–F (2.34 to 2.49 Å) bonds per nm², for the two new faces together.", "The slab is bare and stoichiometric. A learned potential (PET-OMat) chose its cut and starting positions, from which r²SCAN relaxed it, with its middle held. A reconstruction may have been missed.", "The remaining notes are on the crystal's structure and ground state.", "The gap of a halide in r²SCAN is typically 25 to 35% too narrow, by our tests."], "values": {"surface_energy_J_per_m2": 0.21, "ionisation_energy_eV": 4.17, "electron_affinity_eV": 2.66, "ionisation_energy_hse06_eV": 4.2, "electron_affinity_hse06_eV": 2.4, "gap_at_face_eV": 1.51, "tensile_surface_stress_averaged_over_directions_N_per_m": 0.1, "outer_atoms_move_out_from_slab_middle_A": {"In": -0.39}}, "structure": {"cell": {"a": 10.373, "b": 8.504, "c": 5.287, "beta": 93.5}, "sites": [["Mg", "4e", 0, 0.0866, 0.25], ["In", "8f", 0.1584, 0.3557, 0.7373], ["F", "8f", 0.0975, 0.0869, 0.5864], ["F", "8f", 0.1333, 0.2325, 0.1263]], "relaxed_in": "r²SCAN", "starting_structure": "a calculated one from the Alexandria database", "slab": {"atoms": 42, "thickness_A": 19.7, "surface_cell": {"a": 5.29, "b": 6.71, "gamma": 92.7}}}, "ground_state": {"method": "r²SCAN", "program": "dft", "energy_above_hull_meV_per_atom": 63, "magnetic_order": "none"}, "notes_on_the_results": {"notes": ["Another cut of this face gives 0.13 J/m².", "The remaining notes are on the crystal's structure and ground state.", "The crystal's relaxation began in space group P-1 with 14 atoms in the primitive cell, and ended within 0.03 Å of the higher symmetry of space group C2/c."]}, "run_times": {"this_property": ["The learned potential PET-OMat, first guess at the structure, which DFT may not use (14 atoms): 11 s on 4 vCPUs (AMD EPYC).", "The learned potential PET-OMat, screening and relaxations of candidate slabs, 3 runs (at most 128 atoms): from 57 s (1 face) to 4.6 min (15 faces) on 16 vCPUs (Intel Xeon), summing to 6.8 min.", "r²SCAN relaxation in a fixed cell, 10 runs (cell with vacuum): from 10 s (28 atoms, 12 k-points, 7 steps) to 92 s (42 atoms, 8 k-points, 9 steps) on 16 vCPUs, summing to 7.0 min.", "r²SCAN single point, 12 runs (cell with vacuum): from 6 s (28 atoms, 12 k-points) to 39 s (42 atoms, 8 k-points) on 16 vCPUs, summing to 4.5 min.", "r²SCAN single point, 6 runs: from 10 s (14 atoms, 60 k-points) to 23 s (28 atoms, 6 k-points, cell with vacuum) on 4 vCPUs (Intel Xeon), summing to 1.8 min.", "r²SCAN single point with band energies, 5 runs (cell with vacuum): from 34 s to 90 s (both of those: 70 atoms, 8 k-points, bands at 22 k-points) on 16 vCPUs, summing to 5.2 min.", "r²SCAN single point with band energies, 2 runs (14 atoms, bands at 1 k-point): 16 s (36 k-points) and 20 s (48 k-points) on 4 vCPUs (Intel Xeon).", "HSE06 single point with band energies (14 atoms, 48 k-points, bands at 3 k-points): 10 s on 16 vCPUs (AMD EPYC).", "HSE06 single point, 5 runs (6 k-points, cell with vacuum): from 17 s (28 atoms) to 2.6 min (42 atoms) on 16 vCPUs, summing to 6.0 min.", "Together these used 8.1 vCPU-hours.", "These runs were for 5 cuts of its faces together."]}}